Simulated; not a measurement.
{"formula": "TiMnCo2Ir2Ga2", "space_group": "P-4m2", "property": "electric field gradients and quadrupole couplings", "method": {"name": "r²SCAN", "program": "dft", "known_error": "These runs use the DFT code's usual PAW data, as the ground state did."}, "notes": ["The gradients are for atoms at rest. Vzz is the tensor's principal value of largest size. A coupling is the size of eQVzz/h, for the isotope's tabulated quadrupole moment Q (Stone, IAEA, INDC(NDS)-0833, 2021). A site's number counts its element's sites in the structure's order.", "Spin–orbit coupling is left out, which can move the gradients at and beside Ir. In our tests it moved some heavy elements' by next to nothing, and Bi's in Bi₂Se₃ by over half.", "The gradients are those of the magnetic state, whose order, uneven filling of the orbitals or slight distortion can give a site a gradient or an asymmetry that the structure's symmetry forbids. Where it makes a site's atoms differ, the largest is given. An NQR line leaves out the hyperfine field of that order, which would split it.", "The remaining notes are on the crystal's structure and ground state.", "r²SCAN can give a metal moments that are too large, or that the real one lacks, and can choose the wrong order."], "structure": {"cell": {"a": 4.169, "c": 6.062}, "sites": [["Ti", "1a", 0, 0, 0], ["Mn", "1c", 0.5, 0.5, 0.5], ["Co", "2g", 0, 0.5, 0.2542], ["Ir", "2g", 0, 0.5, 0.7493], ["Ga", "1b", 0.5, 0.5, 0], ["Ga", "1d", 0, 0, 0.5]], "relaxed_in": "r²SCAN", "starting_structure": "a calculated one from the Open Quantum Materials Database"}, "values": {"sites": {"Ti": {"Vzz_1e21_V_per_m2": 0.28, "asymmetry": 0.0, "isotope": "49Ti", "quadrupole_coupling_size_MHz": 1.67, "highest_NQR_line_MHz": 0.359}, "Mn": {"Vzz_1e21_V_per_m2": -0.29, "asymmetry": 0.0, "isotope": "55Mn", "quadrupole_coupling_size_MHz": 2.3, "highest_NQR_line_MHz": 0.691}, "Co": {"Vzz_1e21_V_per_m2": -1.63, "asymmetry": 0.21, "isotope": "59Co", "quadrupole_coupling_size_MHz": 16.6, "highest_NQR_line_MHz": 3.53}, "Ir": {"Vzz_1e21_V_per_m2": -6.14, "asymmetry": 0.61, "Vzz_axis": "at right angles to c", "isotope": "191Ir", "quadrupole_coupling_size_MHz": 121, "highest_NQR_line_MHz": 64.2}, "Ga1": {"Vzz_1e21_V_per_m2": 1.25, "asymmetry": 0.0, "isotope": "69Ga", "quadrupole_coupling_size_MHz": 5.18, "highest_NQR_line_MHz": 2.59}, "Ga2": {"Vzz_1e21_V_per_m2": -0.75, "asymmetry": 0.0, "isotope": "69Ga", "quadrupole_coupling_size_MHz": 3.09, "highest_NQR_line_MHz": 1.54}}}, "ground_state": {"method": "r²SCAN", "program": "dft", "energy_above_hull_meV_per_atom": 0, "magnetic_order": "ferromagnetic"}, "notes_on_the_results": {"notes": ["By Löwdin's projections in the DFT code, Ir's d orbitals hold 8.11 electrons, and dxy + dx²−y² − (dxz + dyz)/2 − dz² is −0.02, with z along the axis of Vzz. These counts move charge from anions to cations, so they compare only between sites with like neighbours, and to about 0.03 electron. A positive imbalance makes Vzz more positive, but uneven p orbitals, which aren't counted, often outweigh it.", "The gradient at Ir is less sure than the known error says.", "At Ti, Mn, Co, Ga1 and Ga2, a coarser mesh of k-points may change the gradient by up to a quarter, or by 0.04 × 10²¹ V/m² where it is small."]}, "run_times": {"this_property": ["r²SCAN single point with electric field gradients (8 atoms, 3,600 k-points, spin-polarised): 52 s on 16 vCPUs (Intel Xeon).", "r²SCAN single point with electric field gradients on a coarser k-mesh as a check (8 atoms, 1,694 k-points, spin-polarised): 96 s on 4 vCPUs (Intel Xeon).", "r²SCAN single point (8 atoms, 810 k-points, spin-polarised): 98 s on 4 vCPUs (AMD EPYC).", "Together these used 27 vCPU-minutes."]}}